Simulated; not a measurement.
{"formula": "Sr7Ru6O21", "space_group": "R3", "property": "lattice thermal conductivity", "of": {"temperature_K": 300}, "method": {"name": "the phonons' Boltzmann equation by relaxation times, with three-phonon and isotope scattering but none by electrons or spins, and wave-like tunnelling between branches, on forces from r²SCAN", "program": "The DFT code and phono3py 4.13, with our own scripts for the force constants", "known_error": "In our tests near 300 K, some in PBEsol, crystals that were too anharmonic for this method or had imaginary modes came out at 0.3 to 4 times the measured value."}, "notes": ["The crystal is taken as perfectly ordered, and any mixing of its elements on one kind of site, as in a solid solution, would usually lower the conductivity, and greatly if their masses differ widely.", "An element's sites are numbered in the order in which the structure lists them.", "The supercells' electrons are smeared by 0.2 eV, which weakens any anomaly that comes from the Fermi surface.", "Wavevectors q are in the reciprocal axes of the conventional cell.", "The remaining notes are on the crystal's structure and ground state.", "Without a U, r²SCAN can turn an insulating oxide or halide with moments into a metal.", "r²SCAN can give a metal moments that are too large, or that the real one lacks, and can choose the wrong order."], "caution": "Some of these results are doubtful; see the notes after them.", "structure": {"cell": {"a": 5.566, "c": 47.293}, "sites": [["Sr", "3a", 0, 0, 0], ["Sr", "3a", 0, 0, 0.0852], ["Sr", "3a", 0, 0, 0.2323], ["Sr", "3a", 0, 0, 0.468], ["Sr", "3a", 0, 0, 0.6156], ["Sr", "3a", 0, 0, 0.7021], ["Sr", "3a", 0, 0, 0.8503], ["Ru", "3a", 0, 0, 0.1601], ["Ru", "3a", 0, 0, 0.3055], ["Ru", "3a", 0, 0, 0.3956], ["Ru", "3a", 0, 0, 0.5405], ["Ru", "3a", 0, 0, 0.7788], ["Ru", "3a", 0, 0, 0.9222], ["O", "9b", 0.0034, 0.5333, 0.991], ["O", "9b", 0.004, 0.4616, 0.6107], ["O", "9b", 0.0035, 0.5483, 0.4705], ["O", "9b", 0.1215, 0.3348, 0.1841], ["O", "9b", 0.1241, 0.7883, 0.5641], ["O", "9b", 0.128, 0.3361, 0.4234], ["O", "9b", 0.1371, 0.8003, 0.0431]], "relaxed_in": "r²SCAN", "starting_structure": "a guess, made by putting other elements into another crystal's structure, and relaxing or resizing it with learned potentials"}, "values": {"conductivity_W_per_m_K": null}, "ground_state": {"method": "r²SCAN", "program": "dft", "energy_above_hull_meV_per_atom": 4, "magnetic_order": "ferrimagnetic"}, "notes_on_the_results": {"notes": ["The conductivity isn't settled, since the fitted force constants give imaginary phonons, among them one of 19i cm⁻¹ at q = (0, 1/2, 1) (in the Brillouin zone of R3), with 64% of its kinetic energy on O (12% on O5 and 11% on O2) and 33% on Sr (10% on Sr1), so the crystal may be unstable at 0 K in this method, though the error from the fit or the k-points can be as large in a soft mode.", "With the imaginary modes simply left out, phono3py gives 0.97 W/(m K) at 300 K, as a mean over directions, with principal values from 0.84 to 1.0. That is by relaxation times and tunnelling, and without four-phonon scattering. It may be far off, and counts as no value. In our test in DFT, five real crystals with modes of up to 110i cm⁻¹ came out at 0.3 to 1.9 times their measured conductivities.", "The forces are those of the ferrimagnetic state that was calculated, at 0 K. Heat that the spins carry is left out, and so is their scattering of phonons. That scattering would lower the lattice's part, above all where the spins are disordered. In r²SCAN the crystal has no gap, or one of under 0.1 eV. Heat that electrons carry, which is most of a good metal's, is left out, and so is their scattering of phonons. In our test, InAs, InSb and black phosphorus, whose calculated gaps are under 0.1 eV, came within 13% of their measured conductivities. Cu, TiC and θ-TaN came within 15% of the lattice's part in published calculations that have that scattering, but W was 4 times as high. Al was about 2 to 3.5 times as high as published even without it. TiN, HfN, TaC and NbC, which were checked for their high values, were 4 to 9 times as high as published lattice parts.", "Its harmonic spectrum, by frozen waves, leaves it unsettled whether any mode is imaginary. The lowest came out at 12i cm⁻¹ at q = (0, 1/2, 1).", "The remaining notes are on the crystal's structure and ground state.", "The crystal's structure is within 0.1 Å of space group R32.", "The crystal's relaxation began in space group R-3 with 34 atoms in the primitive cell, and didn't keep that symmetry.", "The ground state leaves out spin–orbit coupling, which is strong on Ru, and can change or remove the moments, and with them the order and any gap."]}, "run_times": {"this_property": ["Drawing of randomly displaced supercells: 5 s on 4 vCPUs (AMD EPYC).", "r²SCAN single point, 96 runs (spin-polarised): from 1.9 min (102 atoms, 18 k-points) to 13 min (170 atoms, 36 k-points) on 16 vCPUs (AMD EPYC), summing to 7.0 h.", "phono3py, harmonic phonons, after a fit of force constants to given forces (34 atoms, 147 q-points): 23 min on 16 vCPUs (AMD EPYC).", "phono3py, phonon Boltzmann transport by relaxation times with three-phonon scattering, after a fit of force constants to given forces (34 atoms, 147 q-points): 36 min on 16 vCPUs (AMD EPYC).", "Together these used 128 vCPU-hours."]}}